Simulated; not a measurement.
{"step": "Rh(acac)(cod)* + O* → Rh(cyclo[CH2CH2CHCHCH2CHCHCH])(acac)* + OH*", "covered_by": "O*, 8 in the cell, or 5.1 a nm²", "abbreviations": {"acac": "acetylacetonate, C5H7O2", "cod": "1,5-cyclooctadiene, C8H12"}, "face": "Rh(111)", "about": "Part of a network of reactions for the thermal atomic layer deposition of Rh on itself. The slab was cut from the crystal at rev-vdW-DF2's lattice (a = 3.811 Å), and is 6.6 Å thick, with its lowest 50% of atoms held. In rev-vdW-DF2's tests of this slab with Cl, CO and an adatom, a finer k-mesh than the energies' moved an energy of adsorption by up to 0.01 eV (0.6%), a wider cell (where the site was the same) by 0.04 eV (2.1%), and more held layers by 0.06 eV (3.0%), where the percentages are of those energies' mean size. The clean slab has no moment in rev-vdW-DF2, but r²SCAN+rVV10 has a magnetic state that is 3 meV an atom lower, which isn't used.", "method": "Plane-wave PAW DFT in our DFT code. rev-vdW-DF2 made the structures and vibrations, from starts that learned potentials proposed, and r²SCAN+rVV10, optB88-vdW and RPBE are single points on those structures. optB88-vdW is close kin to rev-vdW-DF2, so their agreement shows little. RPBE has no dispersion, so it binds large fragments too weakly, to the slab and to each other. A star marks what is adsorbed. Energies are electronic, with no zero-point energy unless they say so. PET-MAD ran with D3 dispersion. The slab is Rh100, with its lowest 50 atoms held, in a cell of 1.57 nm² by 27.5 Å, with a dipole correction. Its k-mesh is 2×2 shifted for structures and 3×3 for energies, which are extrapolated from a Gaussian smearing of 0.2 eV. Each energy had a search for lower electronic states. rev-vdW-DF2's also tested for a magnet, and the other methods have spin only where it found one. In a bond or a structure the slab's atoms are marked (s) and the layer's (l), and z is from the slab's highest atom under the layer alone. Atoms count as bonded within 1.22 times the sum of their covalent radii plus 0.1 Å, and hollows of different stacking aren't told apart. Wavenumbers are with the slab held still, so by the reduced mass the stretch of a bond to one of its atoms is too low, by up to about half where that atom is much the lighter. The layer is held still too, so the stretch of a heavy atom's bond to one of its light atoms can be several times too low. The layer's copies are spectators, and whatever the equation names is added to them. Every structure has that same count, which stay whole on the slab but are arranged anew, and its energy is taken against the layer alone, as its own search arranged it, which needn't be the lowest way. What is added can squeeze the spectators into the rest of a small cell, which can cost more than on a wide face at this coverage. Only a metal atom that is added, bare or in a complex, may bond to spectators, and not if one of its ligands is their like. Any other bond to one counts as another species, and so as another step. Whether such a layer would form, or last at a process's temperature, isn't tested here. Each reactant and product is at its lowest found, in a cell of its own with the whole layer. But Rh(acac)(cod)* was sought by landing the free molecule, so a lower form may lie behind a barrier. A path may pass through such a form, and the values still count from the given one.", "the_layer_alone_in_rev-vdW-DF2": {"copies_by_their_bonds": {"O to 3 Rh": 8}}, "search": "The learned potential PET-MAD began 18 scans and 40 guesses with the bonds half made, tried tops in 80 further arrangements of the spectators, and refined the lowest. DFT tried 3 of its lowest paths, and a lower one may exist. Moves between sites, of the spectators too, are taken to be faster than the step.", "known_errors": ["Against 15 barriers of small molecules on Ru, Rh, Ir and NiAl, derived from measurements (three are those of functionals that match molecular beams, one of them RPBE), the mean absolute error was 0.41 eV (46% of the mean size) in rev-vdW-DF2, 0.50 (55%) in r²SCAN+rVV10, 0.35 (39%) in optB88-vdW and 0.16 (18%) in RPBE. On average rev-vdW-DF2 put the 7 from the gas 0.56 eV (77%) too low, the 5 splittings on the surface 0.29 eV (31%) too low and the 3 recombinations 0.28 eV (22%) too high. In rev-vdW-DF2, 29 differences between them of over 0.2 eV (0.87 on average) were 58% off, and 86% had the right sign. So rev-vdW-DF2 missed our pass mark (0.2 eV and 25%, with differences under 50% off and 85% right in sign). RPBE met it. Trends between faces are barely tested. No measured case had a halogen, a precursor or a large ligand, or was on Mo or a silicide.", "In all 26 whole reactions that were checked against tabulated enthalpies (of metal halides, carbonyls and RuO₄), all four methods put the way from the gaseous precursor to the film too far uphill, by a mean 1.6 to 1.9 eV a molecule (47% to 57% of the mean size). Their spread doesn't show this error, and how it's shared among the steps is unknown.", "That check is of clean faces. Among spectators only two values were checked, water's binding among O on Ru and CO's barrier to burning among O on Rh (with 0.44 of a layer, against the measured 0.5), and the mean absolute error was 0.18 eV (20% of the mean size) in rev-vdW-DF2, 0.33 (37%) in r²SCAN+rVV10, 0.18 (21%) in optB88-vdW and 0.27 (30%) in RPBE. These are too few for a pass.", "A lower arrangement may exist. A fragment that is no step's reactant has seldom had such a start.", "Of 161 random states and tops on covered faces, a search twice as long from another seed found one lower by over 0.1 eV for 29 (18%), by 1.12 eV at most, and only a higher one for 25. It found one for 1 of the 2 that had none.", "In 14 random cases with no spin in the narrower cells, VASP's r²SCAN+rVV10 gave the saddles' heights over their two ends within 0.008 eV of this program's on average (1.0% of their mean size), and 0.04 eV at worst."], "outcome": "The top is a saddle that was converged on DFT's forces, with a negative curvature along its mode. DFT relaxations from its two sides gave the structures before and after it. Those could stop at 0.05 eV/Å, so either may be a shelf and no true minimum.", "top_above_the_reactants_eV": {"covered": {"rev-vdW-DF2": 1.23, "r²SCAN+rVV10": 1.33, "optB88-vdW": 1.24, "RPBE": 1.16, "range": "0.17 eV, 14% of their mean size (0.10 eV without RPBE)"}, "clean": {"rev-vdW-DF2": 1.66, "r²SCAN+rVV10": 1.71, "optB88-vdW": 1.83, "RPBE": 2.07}}, "rise_of_the_top_from_the_clean_face_eV": {"rev-vdW-DF2": 0.91, "r²SCAN+rVV10": 0.86, "optB88-vdW": 0.69, "RPBE": 0.76, "range": "0.22 eV, 27% of their mean size (0.22 eV without RPBE)", "signs": "agree"}, "rates": {"about": "By transition-state theory, at kT/h over the highest in free energy of the top and the two sides, with no tunnelling, diffusion or count of equivalent paths. Where two fragments meet, a constant is per site, and is to be multiplied by both coverages. The adsorbate's atoms vibrate harmonically on a rigid slab, with imaginary modes and those under 50 cm⁻¹ raised to that, which understates the entropy of what is loosely bound. They leave out the layer's own vibrations and the entropy of its arrangements. The products apart have no energy here, so no rise to them is counted.", "°C": [200, 300, 400], "forward": {"rev-vdW-DF2_zero_point_change_to_the_top_eV": -0.14, "rev-vdW-DF2_prefactor_over_the_top_at_300_°C_per_s": "2.8e+12", "log10_rate_constant_per_s": {"rev-vdW-DF2": [0.8, 2.9, 4.4], "r²SCAN+rVV10": [-0.3, 2.0, 3.6], "optB88-vdW": [0.7, 2.8, 4.3], "RPBE": [1.6, 3.5, 4.9], "range": [1.9, 1.5, 1.3], "range_without_RPBE": [1.1, 0.9, 0.8]}}}, "in_rev-vdW-DF2": {"apart": {"Rh(acac)(cod)*": "Rh to 2 Rh; C to 1 Rh (×3); O to 1 Rh (×2)", "O*": "O to 3 Rh"}, "along_the_path": {"before": {"eV_against_the_top_on_the_structures_mesh": -1.22, "parting_C20–H22_Å": 1.09, "forming_H22–O36_Å": 2.32, "bonded": "C to 1 Rh (×3); O to 1 Rh (×2); O to 3 Rh"}, "top": {"eV_against_the_top_on_the_structures_mesh": 0.0, "parting_C20–H22_Å": 1.54, "forming_H22–O36_Å": 1.07, "bonded": "Rh to 1 Rh; C to 1 Rh (×3); O to 1 Rh (×2); O to 3 Rh"}, "after": {"eV_against_the_top_on_the_structures_mesh": -0.48, "parting_C20–H22_Å": 2.79, "forming_H22–O36_Å": 0.98, "bonded": "C to 1 Rh (×3); O to 1 Rh (×2); O to 2 Rh"}}, "at_the_top": {"bonds_to_the_slab_Å": {"Rh1–Rh(s)": [3.15], "C6–Rh(s)": [2.22], "O7–Rh(s)": [2.14], "C8–Rh(s)": [2.17], "C10–Rh(s)": [2.17], "O15–Rh(s)": [2.08], "O36–Rh(s)": [2.08, 2.09, 2.12]}, "own_bonds_Å": {"C2–C6": 1.51, "Rh1–O7": 2.09, "C6–O7": 1.37, "C6–C8": 1.44, "C8–C10": 1.47, "C10–C11": 1.52, "Rh1–O15": 2.07, "C10–O15": 1.39, "Rh1–C16": 2.06, "Rh1–C18": 2.27, "C16–C18": 1.44, "C18–C20": 1.42, "C20–C23": 1.51, "Rh1–C26": 2.19, "C23–C26": 1.53, "Rh1–C28": 2.14, "C26–C28": 1.4, "C28–C30": 1.51, "C16–C33": 1.53, "C30–C33": 1.54}, "bader_charge_e": -0.59, "bader_charges_e": {"Rh1": 0.66, "C2": 0.02, "C6": 0.5, "O7": -1.02, "C8": -0.09, "C10": 0.46, "C11": 0.02, "O15": -0.97, "C16": -0.06, "C18": -0.08, "C20": -0.12, "C23": 0.05, "C26": -0.09, "C28": -0.06, "C30": 0.06, "C33": 0.05, "O36": -0.93}, "work_function_eV": {"the_layer_alone": 6.08, "with_it": 4.44}, "wavenumbers_cm-1": "372i 44 55 75 82 96 114 131 157 178 184 189 225 240 252 259 264 272 291 302 311 324 329 354 364 382 393 420 431 438 473 497 524 529 552 565 584 636 684 708 776 794 806 825 825 834 863 875 889 902 917 930 953 960 977 984 986 990 996 1011 1035 1057 1079 1122 1148 1163 1172 1181 1187 1221 1240 1266 1284 1314 1329 1341 1349 1351 1361 1388 1389 1392 1416 1417 1419 1420 1427 1458 1486 1709 2853 2894 2903 2906 2931 2958 2959 2962 2990 2993 3013 3022 3027 3031 3034 3035 3042 3044", "to_the_nearest_spectators_Å": ["H5–O(l) 2.49", "H14–O(l) 2.71", "O36–O(l) 2.76"], "structure_Å": "Rh1 0.00 0.00 2.86; C2 -1.83 3.65 2.78; H3 -1.50 3.54 3.83; H4 -1.13 4.38 2.32; H5 -2.84 4.06 2.76; C6 -1.72 2.30 2.11; O7 -0.43 1.87 2.04; C8 -2.89 1.45 2.08; H9 -3.80 1.92 2.47; C10 -2.95 -0.02 2.01; C11 -3.87 -0.70 3.00; H12 -3.48 -0.55 4.03; H13 -3.94 -1.77 2.80; H14 -4.88 -0.26 2.95; O15 -1.72 -0.66 1.91; C16 0.74 0.95 4.54; H17 0.37 1.98 4.50; C18 1.94 0.76 3.77; H19 2.35 1.63 3.24; C20 2.77 -0.39 3.82; H21 3.86 -0.26 3.78; H22 2.87 -0.78 2.34; C23 2.18 -1.72 4.24; H24 2.83 -2.53 3.88; H25 2.15 -1.83 5.34; C26 0.79 -1.89 3.63; H27 0.74 -2.60 2.81; C28 -0.41 -1.55 4.27; H29 -1.31 -2.05 3.89; C30 -0.53 -0.94 5.65; H31 -1.56 -0.56 5.76; H32 -0.40 -1.71 6.43; C33 0.46 0.22 5.85; H34 1.41 -0.14 6.27; H35 0.05 0.94 6.57; O36 2.83 -1.15 1.33; Rh(s) -1.12 -0.33 -0.07; Rh(s) -2.51 2.09 0.04; Rh(s) 0.17 2.00 -0.01; Rh(s) -3.75 -0.31 0.02; Rh(s) 2.89 -2.68 -0.10; Rh(s) 1.49 -0.33 -0.02; Rh(s) 4.29 -0.37 0.01; O(l) -3.73 5.85 1.26; O(l) -6.38 1.23 1.26; O(l) 4.27 1.20 1.22"}}, "notes": ["Some of the clean face's values are from a cell of another width.", "The two faces' tops are bound in unlike ways, so their difference includes a change of path."], "run_times": ["a search for a fragment's layers with the learned potential PET-MAD (133 atoms): 1,316 s on 16 vCPUs (AMD EPYC).", "anneals by molecular dynamics, and relaxations with a learned potential, and not DFT (108 atoms): 112 s on one shared H100.", "relaxations with a learned potential, and not DFT (108 atoms): 1 s on one shared H100.", "rev-vdW-DF2 relaxation of a slab in our DFT code, 4 runs (108 atoms): 73 to 109 s each on 16 vCPUs (AMD EPYC).", "rev-vdW-DF2 single point on a slab in our DFT code, with a search for lower electronic states, 4 runs (108 to 144 atoms): 65 to 3,080 s each on 16 vCPUs (AMD EPYC, Intel Xeon).", "a search for a fragment's poses with the learned potential PET-MAD (135 atoms): 2,110 s on 16 vCPUs (AMD EPYC).", "a search for a step's saddles with the learned potential PET-MAD, 2 runs (136 to 144 atoms): 2,587 to 2,745 s each on 16 vCPUs (AMD EPYC, Intel Xeon).", "a search for a fragment's poses among spectators with the learned potential PET-MAD (143 atoms): 2,056 s on 16 vCPUs (AMD EPYC).", "rev-vdW-DF2 search for a saddle and its ends in our DFT code, with the learned potential PET-MAD choosing the steps (144 atoms): 3,431 s on 16 vCPUs (AMD EPYC).", "r²SCAN+rVV10 single point on a slab in our DFT code, with a search for lower electronic states, 2 runs (108 to 144 atoms): 341 to 1,688 s each on 16 vCPUs (AMD EPYC, Intel Xeon).", "optB88-vdW single point on a slab in our DFT code, with a search for lower electronic states, 2 runs (108 to 144 atoms): 108 to 180 s each on 16 vCPUs (AMD EPYC).", "RPBE single point on a slab in our DFT code, with a search for lower electronic states, 2 runs (108 to 144 atoms): 83 to 148 s each on 16 vCPUs (AMD EPYC).", "rev-vdW-DF2 force constants of an adsorbate by finite differences in our DFT code, 6 runs (144 atoms): 1,973 to 6,162 s each on 16 vCPUs (AMD EPYC, Intel Xeon)."]}